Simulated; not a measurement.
{"formula": "CaNi2Cu4", "space_group": "I4/mmm", "property": "Bader charges", "method": {"name": "r²SCAN, with Bader's analysis of the density", "program": "our DFT code", "known_error": "In our tests on over 100 crystals, our DFT code's and VASP's mean charges of an element differed by 0.01 e in the median, and by about 0.3 e at most, in perchlorates, where our DFT code's match a calculation with all the electrons."}, "notes": ["A Bader charge is not an oxidation state: in a salt it's usually smaller, and in an alloy it also counts how the atoms share the space.", "Our own script averages the atoms' charges, and gives any maximum of the density on a bond between two like atoms of a non-metal or metalloid to those atoms.", "Electrons between the atoms, as in an electride, count as an atom's unless the density has a maximum there."], "values": {"mean_charges_e": {"Ca": 1.33, "Ni": -0.21, "Cu": -0.23}, "mean_basin_volumes_Å3": {"Ca": 11.7, "Ni": 13.1, "Cu": 13.8}}, "structure": {"cell": {"a": 6.218, "c": 4.806}, "sites": [["Ca", "2a", 0, 0, 0], ["Ni", "4d", 0, 0.5, 0.25], ["Cu", "8h", 0.3044, 0.3044, 0]], "relaxed_in": "r²SCAN", "starting_structure": "a calculated one from the Alexandria database"}, "ground_state": {"method": "r²SCAN", "program": "our DFT code", "energy_above_hull_meV_per_atom": 77, "magnetic_order": "none"}, "run_times": {"this_property": ["Our DFT code, r²SCAN single point with Bader charges (7 atoms, 11×11×11 k-mesh): 26 s on 4 vCPUs (AMD EPYC)."]}}